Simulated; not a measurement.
{"formula": "SmFeSb3", "space_group": "Pbcm", "property": "orbital make-up of the electronic states", "method": {"name": "r²SCAN, with Löwdin's projections of the states", "program": "our DFT code", "known_error": "In our tests on 61 crystals, our DFT code and VASP agreed within 0.05 eV on a centre and 1 point on a share nine times in ten, but another choice of orbitals often changes a share by 10 to 60% of itself, and typically moves a centre by 0.1 eV, or by 0.3 for an early metal's d and 0.7 for a metal's p."}, "notes": ["Our DFT code projects the states on free atoms' orbitals, made orthogonal by Löwdin's method, and our own script averages over energy, so counts and shares are approximate.", "A shell's centre is the mean energy of the middle 80% of its filled states, over all its element's atoms, and its marks are the means around their 10% and 90% points. Its count includes its share of the bonds, so a formally empty shell has one too.", "Energies are from the Fermi level, and states are counted down to −12 eV, or −17 for Sm 5d, Sb 5s and Sb 5p. A shell may have gaps between its marks, so its centre is a mean and needn't be a level. Weight in a distant band can pull a mark far out, and the centre too.", "Densities of states are of both spins, and are converged to about 5%, except beside narrow peaks and in dips. Those at the Fermi level are averaged over about 0.1 eV, so beside a steep edge they take in its tail.", "The rest of the states lies in shells that aren't named, such as most elements' outer s, or in no orbital, as between the atoms. Most metals' empty p shells aren't projected on, so their neighbours' counts and shares take in part of that weight.", "The d shell of Sm is wide enough to take in part of the neighbours' states, so its weight in the filled states and at the Fermi level can be too high.", "These states are calculated without spin–orbit coupling, which would split Sb 5p.", "The remaining notes are on the crystal's structure and ground state.", "Sm is calculated as trivalent, with its 4f electrons held in the core, so their moment and levels are left out. Its PAW file is pslibrary's, regenerated with an added f projector that was set by agreement with VASP.", "r²SCAN puts the magnetic metals Cr, Fe and Co too low in energy beside many of their compounds, so one that has been made can seem unstable, most of all where that element is among its competing phases.", "r²SCAN can give a metal moments that are too large, or that the real one lacks, and can choose the wrong order."], "structure": {"cell": {"a": 12.828, "b": 6.256, "c": 12.137}, "sites": [["Sm", "4c", 0.1971, 0.25, 0], ["Sm", "4d", 0.1901, 0.7179, 0.25], ["Fe", "8e", 0.4003, 0.5479, 0.6453], ["Sb", "4c", 0.4691, 0.25, 0], ["Sb", "4c", 0.7256, 0.25, 0], ["Sb", "4d", 0.2742, 0.2246, 0.25], ["Sb", "4d", 0.4346, 0.5884, 0.25], ["Sb", "8e", 0.003, 0.5148, 0.6233]], "relaxed_in": "r²SCAN", "starting_structure": "a measured one from the Crystallography Open Database"}, "values": {"filled_shells": {"Sm 5d": {"electrons_per_atom": 2.3, "centre_eV": -2.72, "lower_mark_eV": null, "upper_mark_eV": -0.7}, "Fe 3d": {"electrons_per_atom": 6.8, "centre_eV": -2.64, "lower_mark_eV": -4.4, "upper_mark_eV": -0.7}, "Sb 5s": {"electrons_per_atom": 1.7, "centre_eV": -9.5, "lower_mark_eV": -11.5, "upper_mark_eV": -5.1}, "Sb 5p": {"electrons_per_atom": 3.5, "centre_eV": -3.07, "lower_mark_eV": -6.3, "upper_mark_eV": -0.9}}, "states_at_the_fermi_level_per_eV_per_atom": 0.38, "mean_states_per_eV_per_atom_in_ranges_from_the_fermi_level": {"−1.5 to 0 eV": 0.61, "−0.3 to 0 eV": 0.45, "0 to 0.3 eV": 0.38, "0 to 1.5 eV": 0.53}, "shares_at_the_fermi_level_percent": {"Fe 3d": 41, "Sb 5p": 37, "Sm 5d": 12, "Sb 5s": 5, "the rest": 6}, "states_at_the_fermi_level_per_eV_per_atom_of_its_element": {"Sm 5d": 0.23, "Fe 3d": 0.78, "Sb 5s": 0.029, "Sb 5p": 0.24}}, "ground_state": {"method": "r²SCAN", "program": "our DFT code", "energy_above_hull_meV_per_atom": 54, "magnetic_order_without_4f_moments": "antiferromagnetic"}, "notes_on_the_results": {"notes": ["Part of Sm 5d lies far down, among the s bands, which pull its lower mark down to −8.2 eV, so that isn't given as a value.", "Within 1.5 eV of the Fermi level the density of states, per eV and atom and averaged over about 0.1 eV, is highest (0.81) at −0.80 eV. Within 1.5 eV of the Fermi level it is lowest (0.36) at +0.15 eV."]}, "run_times": {"this_property": ["Our DFT code, r²SCAN single point with density of states (80 atoms, 54 k-points, 198-point k-mesh for the density of states, spin-polarised): 33 min on 32 vCPUs (Intel Xeon)."]}}